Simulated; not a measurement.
{"formula": "TaH", "space_group": "Cccm", "property": "Seebeck coefficient against doping and temperature", "of": {"carriers": "holes"}, "method": {"name": "Boltzmann equation at a constant relaxation time, on r²SCAN's bands with spin–orbit coupling", "program": "The DFT code and BoltzTraP2 26.3.1", "known_error": "In our tests on six undoped semimetals at 300 K, it had the wrong sign in four, and missed the measured coefficients by 9 to 177 μV/K. In later tests with the DFT code on ScAs and WSi₂, whose bands overlap by over 1 eV, it had the right signs, and missed their small coefficients by up to 7 μV/K. Our only test on a doped crystal whose bands overlap by over 0.1 eV in r²SCAN was Cu₃SbSe₄, which is really a semiconductor, and there it missed measured coefficients by up to 340 μV/K."}, "notes": ["Each mass is that of one parabolic band with as many holes and the same conductivity or Seebeck coefficient. Those are of the holes alone, and count the undoped crystal's own among them. The Seebeck mass is null where no such band was found.", "The values without an axis are for grains of all orientations side by side.", "While one sign of carrier conducts, the coefficient depends on how the relaxation time changes with energy, and not on its length. The second set of values has scattering in proportion to the density of states, which in doped crystals missed measurements by more, nearly always falling short, and sometimes had the wrong sign. Among undoped semimetals it had the measured sign in CoSi, NbP, NbAs, TaAs and ScAs, but on r²SCAN's bands not in Fe₂VAl.", "Doping only moves the Fermi level in the static crystal's bands, which is crude at 10²¹ per cm³. Phonon drag and polarons are left out, and whether the crystal can be so doped or so heated isn't calculated."], "caution": "Some of these results are doubtful; see the notes after them.", "structure": {"cell": {"a": 3.509, "b": 4.793, "c": 4.851}, "sites": [["Ta", "4e", 0.25, 0.25, 0], ["H", "4a", 0, 0, 0.25]], "relaxed_in": "r²SCAN", "starting_structure": "a calculated one from the Materials Cloud three-dimensional crystals database, as copied in the data set Massive Atomic Diversity"}, "values": {"seebeck_coefficient_microvolt_per_K": null}, "ground_state": {"method": "r²SCAN", "program": "dft", "energy_above_hull_meV_per_atom": 0, "magnetic_order": "none"}, "notes_on_the_results": {"notes": ["The interpolation misses further points by about 24 meV, which is more than our check allows. So the figures are only a guide, and aren't counted as this crystal's values.", "The undoped crystal's own electrons and holes change the coefficient by 10 μV/K or more up to 10²¹ per cm³ at 300 K, up to 10²¹ at 600 K and up to 10²¹ at 900 K, and the second set's often at heavier doping and lower temperature too. Those values, of which some even have their sign reversed, hang on the overlap, and on giving electrons and holes the same relaxation time. r²SCAN can close a real gap.", "The bands have an overlap of 3.79 eV, against an overlap of 3.70 eV without spin–orbit coupling. A narrow gap or an overlap can change much with the method, and these results with it.", "Within 0.3 eV of their top, the valence bands have maxima at a point near k = (0.08, 0.97, 0) (2 valleys). Here k is in the reciprocal axes of the conventional cell. Valleys with a barrier of under 15 meV between them count as one.", "BoltzTraP2 interpolated the bands from 706 k-points that symmetry leaves distinct, and misses further points in and around the overlap by about 24 meV.", "If the real crystal has a gap, even HSE06 may leave it too narrow or closed, since the structure was relaxed without one, which can move the bonds that set it.", "The undoped values hang on the overlap, and the coefficient above all on the assumption that electrons and holes have the same relaxation time.", "No doping that was calculated gives the coefficient the carriers' own sign, so they have no power factor."]}, "run_times": {"this_property": ["r²SCAN+SOC single point with band energies, 3 runs (4 atoms, 1,152 k-points): from 7 s (bands at 180 k-points) to 9 s (bands at 294 k-points) on 16 vCPUs (AMD EPYC), summing to 24 s.", "BoltzTraP2, band interpolation and Boltzmann transport (4 atoms, 9 bands, 706 irreducible k-points): 22 s on 4 vCPUs (AMD EPYC).", "BoltzTraP2, band interpolation and search for valleys (4 atoms, 9 bands, 706 irreducible k-points): 12 s on 4 vCPUs (AMD EPYC).", "Together these used 8.7 vCPU-minutes."]}}